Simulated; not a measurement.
{"formula": "C10H11NO4", "space_group": "P-1", "property": "orbital make-up of the electronic states", "method": {"name": "r²SCAN+rVV10, with Löwdin's projections of the states", "program": "our DFT code", "known_error": "In our tests on 61 crystals, our DFT code and VASP agreed within 0.05 eV on a centre and 1 point on a share nine times in ten, but another choice of orbitals often changes a share by 10 to 60% of itself, and typically moves a centre by 0.1 eV, or by 0.3 for an early metal's d and 0.7 for a metal's p."}, "notes": ["Our DFT code projects the states on free atoms' orbitals, made orthogonal by Löwdin's method, and our own script averages over energy, so counts and shares are approximate.", "A shell's centre is the mean energy of the middle 80% of its filled states, over all its element's atoms, and its marks are the means around their 10% and 90% points. Its count includes its share of the bonds, so a formally empty shell has one too.", "Energies are from the valence-band top, and states are counted down to −12 eV. A shell may have gaps between its marks, so its centre is a mean and needn't be a level. Weight in a distant band can pull a mark far out, and the centre too.", "The shares of the highest filled and the lowest empty state are means over any states that are degenerate with them. Those within 0.3 eV can differ, since a flatter band nearby can outweigh that state.", "The rest of the states lies in shells that aren't named, such as most elements' outer s, or in no orbital, as between the atoms.", "The remaining notes are on the crystal's structure and ground state.", "In a crystal of molecules, the gap in r²SCAN+rVV10 was typically 35 to 45% narrower than by G₀W₀ in our tests."], "caution": "Some of these results are doubtful; see the notes after them.", "structure": {"cell": {"a": 6.399, "b": 7.17, "c": 10.212, "alpha": 93.8, "beta": 100.78, "gamma": 92.6}, "sites": [["C", "2i", 0.035, 0.2426, 0.4311], ["C", "2i", 0.045, 0.3115, 0.1409], ["C", "2i", 0.0829, 0.188, 0.675], ["C", "2i", 0.1367, 0.6514, 0.7907], ["C", "2i", 0.1377, 0.6806, 0.6614], ["C", "2i", 0.2316, 0.6825, 0.4469], ["C", "2i", 0.2784, 0.122, 0.6948], ["C", "2i", 0.3157, 0.6407, 0.5882], ["C", "2i", 0.3244, 0.5761, 0.876], ["C", "2i", 0.3714, 0.07, 0.8278], ["H", "2i", 0.013, 0.7659, 0.956], ["H", "2i", -0.0051, 0.2006, 0.7561], ["H", "2i", 0.1163, 0.446, 0.1206], ["H", "2i", 0.1677, 0.2357, 0.1996], ["H", "2i", 0.2746, 0.45, 0.9197], ["H", "2i", 0.3716, 0.1067, 0.6176], ["H", "2i", 0.3661, 0.4969, 0.5906], ["H", "2i", 0.3871, 0.6782, 0.9604], ["H", "2i", 0.3828, 0.0317, 0.071], ["H", "2i", 0.4526, 0.543, 0.8232], ["H", "2i", 0.4612, 0.73, 0.6257], ["O", "2i", 0.2046, 0.1846, 0.4147], ["O", "2i", 0.2827, 0.0882, 0.9255], ["O", "2i", 0.3122, 0.6596, 0.3496], ["O", "2i", 0.4392, 0.9979, 0.1652], ["N", "2i", 0.0298, 0.7561, 0.4427]], "relaxed_in": "r²SCAN+rVV10", "starting_structure": "a measured one from the Crystallography Open Database"}, "values": {"filled_shells": {"C 2p": {"electrons_per_atom": 2.6, "centre_eV": -4.86, "lower_mark_eV": -8.9, "upper_mark_eV": -1.3}, "H 1s": {"electrons_per_atom": 0.7, "centre_eV": -5.21, "lower_mark_eV": -10.4, "upper_mark_eV": -2.6}, "O 2p": {"electrons_per_atom": 4.6, "centre_eV": -3.59, "lower_mark_eV": -7.5, "upper_mark_eV": -0.7}, "N 2p": {"electrons_per_atom": 3.4, "centre_eV": -6.17, "lower_mark_eV": -11.2, "upper_mark_eV": -0.6}}, "shares_within_0.3_eV_of_the_valence_band_top_percent": {"C 2p": 69, "O 2p": 12, "N 2p": 9, "H 1s": 9, "the rest": 1}, "shares_within_0.3_eV_of_the_conduction_band_bottom_percent": {"C 2p": 71, "O 2p": 19, "H 1s": 6, "the rest": 4}, "shares_of_the_highest_filled_state_percent": {"C 2p": 70, "N 2p": 11, "H 1s": 10, "O 2p": 9, "the rest": 1}, "shares_of_the_lowest_empty_state_percent": {"C 2p": 73, "O 2p": 16, "H 1s": 6, "the rest": 4}}, "ground_state": {"method": "r²SCAN+rVV10", "program": "our DFT code", "energy_above_hull_meV_per_atom": 185, "magnetic_order": "none"}, "notes_on_the_results": {"notes": ["What a shell has below the lowest energy that is counted, as in the 2s bands of N, O and F, is left out, so its count can be short. That limit may run through a band here, so the marks and centres of H 1s and N 2p may depend on it.", "The remaining notes are on the crystal's structure and ground state.", "Its volume ends 9% smaller than in the measured structure from which it began. The calculation leaves out thermal and zero-point expansion."]}, "run_times": {"this_property": ["Our DFT code, r²SCAN+rVV10 single point with density of states (52 atoms, 48 k-points, 432-point k-mesh for the density of states): 83 s on 16 vCPUs (AMD EPYC)."]}}